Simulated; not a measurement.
{"formula": "Y2Au4ZnIn", "space_group": "P4/mmm", "property": "relaxed structure and formation energy", "method": {"name": "r²SCAN", "program": "dft", "known_error": "On alloys and other crystals with few anions or none in our tests, it missed measured formation enthalpies by 0.05 eV per atom and volumes by 1.5% on average. Its competing phases and elements may have used any of our builds. Put on one zero, their energies agreed within 0.13 meV per atom in nine of ten, but about one magnetic run in fifty ended in another state."}, "notes": ["A learned potential took the relaxation's first steps, and DFT finished it. No distortion of lower symmetry was looked for, except any that an order of spins or orbitals brings, so the crystal may be unstable against one.", "The values with spin–orbit coupling rest on a further run, with no atom moved. All the others leave it out.", "The hull is built from a list of measured and predicted phases of these elements, in the same method. Most of those were relaxed by a learned potential and then loosely by DFT, which in a few left the potential's cell as it was.", "In our tests the cohesive energies of 22 transition metals missed by 0.4 eV per atom on average, and a compound carries its elements' errors in proportion.", "The states at the Fermi level are averaged over about 0.1 eV.", "A label such as Y1 counts that element's sites, in the structure's order.", "Our list of phases has no other structure of this formula, so none was compared."], "structure": {"cell": {"a": 4.864, "c": 6.852}, "sites": [["Y", "1a", 0, 0, 0], ["Y", "1d", 0.5, 0.5, 0.5], ["Au", "4i", 0, 0.5, 0.2615], ["Zn", "1b", 0, 0, 0.5], ["In", "1c", 0.5, 0.5, 0]], "relaxed_in": "r²SCAN", "before_relaxation": {"source": "a calculated one from the Open Quantum Materials Database", "space_group": "P4/mmm", "cell": {"a": 4.9, "c": 6.931}, "sites": [["Y", "1a", 0, 0, 0], ["Y", "1d", 0.5, 0.5, 0.5], ["Au", "4i", 0, 0.5, 0.2595], ["Zn", "1b", 0, 0, 0.5], ["In", "1c", 0.5, 0.5, 0]]}}, "values": {"formation_energy_eV_per_atom": -0.71, "energy_above_hull_meV_per_atom": 41, "cohesive_energy_eV_per_atom": 3.94, "band_gap_eV": 0.0, "states_at_fermi_level_per_eV_per_atom": 0.45, "unenhanced_sommerfeld_coefficient_mJ_per_K2_per_mol_of_atoms": 1.06, "density_g_per_cm3": 11.74, "volume_Å3_per_atom": 20.26, "magnetic_order": "none", "formation_energy_with_spin_orbit_eV_per_atom": -0.718, "band_gap_with_spin_orbit_eV": 0.0, "states_at_fermi_level_with_spin_orbit_per_eV_per_atom": 0.41, "dimensions_of_bonding": 3, "is_polar": false, "nearest_neighbours_Å": {"Au–Zn": 2.93, "Y–Au": 2.93, "Au–In": 3.02}, "neighbours": {"Y1": "8 Au at 3.02 Å, 2 Zn at 3.43 Å and 4 In at 3.44 Å", "Y2": "8 Au at 2.93 Å, 2 In at 3.43 Å and 4 Zn at 3.44 Å", "Au": "4 Y (2 at 2.93 and 2 at 3.02 Å), 2 Zn at 2.93 Å, 2 In at 3.02 Å and 5 Au (1 at 3.27 and 4 at 3.44 Å)", "Zn": "8 Au at 2.93 Å and 6 Y (2 at 3.43 and 4 at 3.44 Å)", "In": "8 Au at 3.02 Å and 6 Y (2 at 3.43 and 4 at 3.44 Å)"}, "lowest_mixture_of_other_formulas": [{"formula": "YAu2In", "space_group": "Fm-3m", "share_of_atoms": 0.5, "formation_energy_eV_per_atom": -0.774, "structure_is_from": "the Materials Project"}, {"formula": "YAu2", "space_group": "I4/mmm", "share_of_atoms": 0.25, "formation_energy_eV_per_atom": -0.919, "structure_is_from": "the Materials Project"}, {"formula": "YAu2Zn3", "space_group": "P6/mmm", "share_of_atoms": 0.25, "formation_energy_eV_per_atom": -0.538, "structure_is_from": "OQMD"}], "energy_above_that_mixture_meV_per_atom": 41}, "notes_on_the_results": {"notes": ["The formation energy is relative to hcp Y (ferromagnetic in r²SCAN, unlike the real metal; the moments lower that metal by about 40 meV per Y atom), fcc Au, hcp Zn and tetragonal In.", "No lower state came from starting with parallel or opposed spins."]}, "run_times": {"relaxation_and_ground_state": ["The learned potential PET-MAD, first guess at the structure, which DFT may not use (8 atoms): 14 s on 4 vCPUs (AMD EPYC).", "r²SCAN single point, 13 runs: from 7 s (8 atoms, 245 k-points, light settings) to 59 s (16 atoms, 100 k-points, spin-polarised, light settings) on 4 vCPUs, summing to 3.5 min.", "r²SCAN single point, 2 runs (16 atoms, spin-polarised, light settings): 12 s (96 k-points) and 18 s (128 k-points) on 16 vCPUs (AMD EPYC).", "r²SCAN relaxation (8 atoms, 256 k-points, 4 steps): 26 s on 4 vCPUs (Intel Xeon).", "r²SCAN single point with band energies (8 atoms, 256 k-points, bands at 149 k-points): 26 s on 4 vCPUs (Intel Xeon).", "r²SCAN single point with density of states (8 atoms, 108 k-points, 864-point k-mesh for the density of states): 22 s on 4 vCPUs (Intel Xeon).", "r²SCAN+SOC single point with density of states (8 atoms, 108 k-points, 864-point k-mesh for the density of states): 20 s on 16 vCPUs (AMD EPYC).", "Together these used 33 vCPU-minutes."]}}